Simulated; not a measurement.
{"formula": "LiAcPuTe3", "space_group": "P2_1/m", "property": "electric field gradients and quadrupole couplings", "method": {"name": "r²SCAN+rVV10", "program": "dft", "known_error": "In our tests on 74 crystals, none a known magnet or with a U, 83 quadrupole couplings lay typically 10% from the measured ones, but small ones can be far off, and in four salts with nearly degenerate d orbitals Fe's Mössbauer splittings were mostly 1.6 to 3 times too large."}, "notes": ["The gradients are for atoms at rest. Vzz is the tensor's principal value of largest size. A coupling is the size of eQVzz/h, for the isotope's tabulated quadrupole moment Q (Stone, IAEA, INDC(NDS)-0833, 2021). A site's number counts its element's sites in the structure's order.", "Spin–orbit coupling is left out, which can move the gradients at and beside Pu and Te. In our tests it moved some heavy elements' by next to nothing, and Bi's in Bi₂Se₃ by over half.", "We haven't compared a gradient at Ac with measurement, so the known error doesn't cover it.", "The gradients are those of the magnetic state, whose order, uneven filling of the orbitals or slight distortion can give a site a gradient or an asymmetry that the structure's symmetry forbids. Where it makes a site's atoms differ, the largest is given. An NQR line leaves out the hyperfine field of that order, which would split it.", "The remaining notes are on the crystal's structure and ground state.", "A partly filled 5f shell has several states in r²SCAN, and a calculation can end in one that is up to 0.1 eV per atom above the lowest, with another gap and another ranking of the magnetic orders.", "With spin–orbit coupling a gap in r²SCAN+rVV10 is usually too narrow, so it needn't be nearer the real one than the gap without.", "r²SCAN+rVV10 can choose the wrong magnetic order, or give one to a crystal that really has none."], "caution": "The crystal's structure or ground state is in some doubt; see the notes after the results.", "structure": {"cell": {"a": 9.253, "b": 4.46, "c": 9.825, "beta": 103.56}, "sites": [["Li", "2e", 0.0882, 0.25, 0.0878], ["Ac", "2e", 0.1848, 0.25, 0.7319], ["Pu", "2e", 0.667, 0.25, 0.6598], ["Te", "2e", 0.0969, 0.25, 0.3697], ["Te", "2e", 0.5688, 0.25, 0.3251], ["Te", "2e", 0.7802, 0.25, 0.9966]], "relaxed_in": "r²SCAN+rVV10", "starting_structure": "a calculated one from the Alexandria database"}, "values": {"sites": {"Li": {"Vzz_1e21_V_per_m2": 0.028, "asymmetry": 0.5, "Vzz_axis": "at 14° to its shortest bond (to Te)", "isotope": "7Li", "quadrupole_coupling_size_MHz": 0.027, "highest_NQR_line_MHz": 0.014}, "Ac": {"Vzz_1e21_V_per_m2": -11.5, "asymmetry": 0.3}, "Pu": {"Vzz_1e21_V_per_m2": null}, "Te1": {"Vzz_1e21_V_per_m2": 2.14, "asymmetry": 0.1}, "Te2": {"Vzz_1e21_V_per_m2": -3.45, "asymmetry": 0.47}, "Te3": {"Vzz_1e21_V_per_m2": -3.12, "asymmetry": 0.07}}}, "ground_state": {"method": "r²SCAN+rVV10", "program": "dft", "energy_above_hull_meV_per_atom": 43, "magnetic_order": "antiferromagnetic"}, "notes_on_the_results": {"notes": ["In 10²¹ V/m², Vzz comes out as +18.6 (asymmetry 0.14) at Pu. That isn't given as a value, since the f shell may be partly filled, and this calculation can't be relied on for which of its orbitals are filled.", "The remaining notes are on the crystal's structure and ground state.", "The ground state's moments on plutonium are the spins alone, without the orbital moments that spin–orbit coupling brings. The real moments on plutonium, and their order, may be quite different, or they may vanish.", "In r²SCAN+rVV10, a gap as narrow as this crystal's is often half the real one, or less."]}, "run_times": {"this_property": ["r²SCAN+rVV10 single point with electric field gradients (24 atoms, 140 k-points, spin-polarised): 7.3 min on 16 vCPUs (Intel Xeon)."]}}